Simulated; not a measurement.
{"formula": "SrAuSn2", "space_group": "P2_1/m", "property": "Bader charges", "method": {"name": "r²SCAN, with Bader's analysis of the density", "program": "our DFT code", "known_error": "In our tests on over 100 crystals, our DFT code's and VASP's mean charges of an element differed by 0.01 e in the median, and by about 0.3 e at most, in perchlorates, where our DFT code's match a calculation with all the electrons."}, "notes": ["Sites are numbered by element in the order of the structure's list, and are given only where an element's atoms differ by 0.05 e or more.", "A Bader charge is not an oxidation state: in a salt it's usually smaller, and in an alloy it also counts how the atoms share the space.", "Our own script averages the atoms' charges, and gives any maximum of the density on a bond between two like atoms of a non-metal or metalloid to those atoms.", "Electrons between the atoms, as in an electride, count as an atom's unless the density has a maximum there.", "The values leave out spin–orbit coupling.", "The remaining notes are on the crystal's structure and ground state.", "r²SCAN puts grey tin, the reference for Sn, about 0.1 eV per atom too far below white tin, the metal (against the real difference in Mehl et al., arXiv:2010.07168). So a metal's formation energy can be about 0.1 eV too high for each Sn atom, as our fit to measured intermetallics also finds, with a wide scatter. That changes its energy above the hull only where elemental Sn is a competing phase."], "values": {"mean_charges_e": {"Sr": 1.43, "Au": -1.15, "Sn": -0.14}, "charges_of_unlike_sites_e": {"Sn1": -0.49, "Sn2": 0.2}, "mean_basin_volumes_Å3": {"Sr": 20.7, "Au": 29.2, "Sn": 30.0}}, "structure": {"cell": {"a": 4.707, "b": 4.609, "c": 10.36, "beta": 101.76}, "sites": [["Sr", "2e", 0.1271, 0.25, 0.2173], ["Au", "2e", 0.3494, 0.25, 0.6617], ["Sn", "2e", 0.3967, 0.25, 0.9243], ["Sn", "2e", 0.7632, 0.25, 0.4997]], "relaxed_in": "r²SCAN", "starting_structure": "a calculated one from the Alexandria database"}, "ground_state": {"method": "r²SCAN", "program": "our DFT code", "energy_above_hull_meV_per_atom": 6, "magnetic_order": "none"}, "run_times": {"this_property": ["Our DFT code, r²SCAN single point with Bader charges (8 atoms, 420 k-points): 14 s on 16 vCPUs (AMD EPYC)."]}}